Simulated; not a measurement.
{"formula": "C15H18INO", "space_group": "P-1", "property": "refractive index and optical absorption", "method": {"name": "r²SCAN+rVV10 by independent particles, moved to HSE06's gap, without excitons, local fields, phonons or spin–orbit coupling", "program": "dft", "known_error": "In our tests on three crystals of molecules or rare-gas atoms the refractive index was 6 to 9% too high, partly because their relaxed cells are denser than the measured ones."}, "notes": ["Local fields, which are strong in a molecule or a molecular ion, would lower the index most along its bonds, and can halve the birefringence, though they hardly changed a carbonate's. If p, d or f levels of I form a band edge, spin–orbit coupling mixes them, which can brighten a weak or forbidden transition, though not one that parity forbids, and can shrink the spread between polarisations.", "The onsets rest on HSE06's gap, which is too narrow in such crystals, and leave out excitons, which lower a real edge and so take back much of that error, or reverse it. In our two tests, that gap lay 0.3 and 0.4 eV above the measured edge of absorption.", "Coordinates of k are in the reciprocal axes of the conventional cell.", "The remaining notes are on the crystal's structure and ground state.", "In a crystal of molecules, the gap in r²SCAN+rVV10 was typically 35 to 45% narrower than by G₀W₀ in our tests."], "values": {"refractive_index_at_long_wavelengths": 1.78, "electronic_permittivity": 3.16, "refractive_index_at_589_nm": 1.82, "refractive_index_at_589_nm_by_polarisation": {"at 45° from c": 1.66, "at 15° from a": 1.86, "at 30° from b": 1.93}, "birefringence_at_long_wavelengths": 0.232, "birefringence_at_589_nm": 0.267, "abbe_number": 24, "onset_of_direct_absorption_at_1_per_μm_eV": 4.04, "onset_above_band_gap_eV": 0.03, "onset_of_direct_absorption_at_10_per_μm_eV": 4.62, "direct_absorption_at_589_nm_per_μm": 0, "efficiency_of_an_ideal_solar_cell_0.5_μm_thick_by_direct_absorption_percent": 0.0}, "structure": {"cell": {"a": 8.474, "b": 8.888, "c": 9.785, "alpha": 114.07, "beta": 93.49, "gamma": 98.1}, "sites": [["C", "2i", 0.0367, 0.1484, 0.2837], ["C", "2i", 0.0447, 0.783, 0.3354], ["C", "2i", 0.0994, 0.7923, 0.7743], ["C", "2i", 0.1267, 0.6904, 0.3891], ["C", "2i", 0.1276, 0.9018, 0.2929], ["C", "2i", 0.1333, 0.2187, 0.689], ["C", "2i", 0.1412, 0.1357, 0.8006], ["C", "2i", 0.1568, 0.2596, 0.9661], ["C", "2i", 0.2436, 0.3887, 0.7411], ["C", "2i", 0.2429, 0.5029, 0.9068], ["C", "2i", 0.2929, 0.9183, 0.2947], ["C", "2i", 0.2952, 0.7149, 0.4019], ["C", "2i", 0.2853, 0.4139, 1.0045], ["C", "2i", 0.3759, 0.8288, 0.354], ["C", "2i", 0.386, 0.6098, 0.4526], ["H", "2i", 0.0408, 0.2996, 0.9878], ["H", "2i", 0.062, 0.5982, 0.4215], ["H", "2i", 0.054, 0.6676, 0.7655], ["H", "2i", 0.1485, 0.8753, 0.8911], ["H", "2i", 0.1236, 0.5354, 0.9262], ["H", "2i", 0.1665, 0.1335, 0.5813], ["H", "2i", 0.18, 0.1954, 0.0377], ["H", "2i", 0.1973, 0.7848, 0.7054], ["H", "2i", 0.2112, 0.4465, 0.6664], ["H", "2i", 0.2378, 0.0633, 0.782], ["H", "2i", 0.2944, 0.4972, 0.1242], ["H", "2i", 0.3268, 0.6208, 0.9384], ["H", "2i", 0.336, 0.5905, 0.5456], ["H", "2i", 0.3762, 0.4844, 0.3614], ["H", "2i", 0.3668, 0.3685, 0.7251], ["H", "2i", 0.403, 0.377, 0.9841], ["H", "2i", 0.5056, 0.8444, 0.3584], ["H", "2i", 0.5127, 0.666, 0.4887], ["O", "2i", 0.1583, 0.245, 0.3615], ["N", "2i", 0.0173, 0.9786, 0.2418], ["I", "2i", 0.4195, 0.0409, 0.1802]], "relaxed_in": "r²SCAN+rVV10", "starting_structure": "a measured one from the Crystallography Open Database"}, "ground_state": {"method": "r²SCAN+rVV10", "program": "dft", "energy_above_hull_meV_per_atom": 158, "magnetic_order": "none"}, "notes_on_the_results": {"notes": ["Every transition is moved up by 0.82 eV, which makes the least direct gap 4.04 eV, as in HSE06. The band gap in HSE06 is 4.01 eV, and without phonons nothing is absorbed between the two.", "The transition across r²SCAN+rVV10's least direct gap, at a point near k = (0.54, −0.41, 0.23), is weak: its Kane energy 2|p|²/m is 0.18 eV, as a mean over polarisations. The first transition at that point whose mean Kane energy is 1 eV or more lies 0.80 eV higher.", "Some polarisation reaches 1 per μm at 4.04 eV, and at 4.64 eV all of them do, a spread of 0.60 eV. The first polarisation lies at 24° from a and the last at 61° from b, 87° apart. In between, the strongest absorption falls back to 0.09 per μm, at 4.52 eV.", "Up to 11 eV, the mean ε₂, smoothed by 0.1 eV, has 5 peaks, of which the lowest in energy and the most prominent are 3.4 at 5.0 eV, 2.3 at 5.5 eV, 1.9 at 6.7 eV and 1.7 at 7.6 eV.", "The remaining notes are on the crystal's structure and ground state.", "Its volume ends 6% smaller than in the measured structure from which it began. The calculation leaves out thermal and zero-point expansion."]}, "run_times": {"this_property": ["HSE06 single point with band energies (72 atoms, 12 k-points, bands at 7 k-points): 44 s on 32 vCPUs (Intel Xeon).", "r²SCAN+rVV10 single point with independent-particle optics (72 atoms, 36 k-points, 272 bands, k·p interpolation between the k-points): 62 s on 16 vCPUs (Intel Xeon).", "r²SCAN+rVV10 single point with independent-particle optics (72 atoms, 36 k-points, 1 k-point for the optics, 99 empty bands): 51 s on 16 vCPUs (Intel Xeon).", "Together these used 54 vCPU-minutes."]}}